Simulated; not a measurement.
{"step": "cyclo[CH2CH2CH2CH2CHCH]* → cyclo[CH2CH2CH2CHCHCH]* + H*", "face": "Mo(321)", "about": "Part of a network of reactions for the thermal atomic layer deposition of Mo on itself. The slab was cut from the crystal at rev-vdW-DF2's lattice (a = 3.149 Å), and is 8.2 Å thick, with its lowest 45% of atoms held. It has narrow (110) terraces, between close-packed steps. In rev-vdW-DF2's tests of this slab with Cl, CO and an adatom, a finer k-mesh than the energies' moved an energy of adsorption by up to 0.02 eV (0.9%), a wider cell (where the site was the same) by 0.010 eV (0.5%), and more held layers by 0.007 eV (0.4%), where the percentages are of those energies' mean size.", "method": "Plane-wave PAW DFT in our DFT code. rev-vdW-DF2 made the structures and vibrations, from starts that learned potentials proposed, and r²SCAN+rVV10, optB88-vdW and RPBE are single points on those structures. optB88-vdW is close kin to rev-vdW-DF2, so their agreement shows little, and RPBE has no dispersion, so it binds large fragments too weakly. A star marks what is adsorbed. Each fragment is alone in its cell on a clean face, where a film that grows is crowded and rough. Energies are electronic, with no zero-point energy unless they say so. The slab is Mo66, with its lowest 30 atoms held, in a cell of 1.11 nm² by 25 Å, with a dipole correction. Its k-mesh is 2×2 shifted for structures and 3×3 for energies, which are extrapolated from a Gaussian smearing of 0.2 eV. Each energy had a search for lower electronic states. rev-vdW-DF2's also tested for a magnet, and the other methods have spin only where it found one. Wavenumbers are with the slab held still, so by the reduced mass the stretch of a bond to one of its atoms is too low, by up to about half where that atom is much the lighter. Reactants and products are each at their lowest found, and apart, from runs that aren't among those timed here. Free molecules and solids were relaxed in rev-vdW-DF2 too, in cells and meshes of their own, and each method has one cutoff for them and the slab. Atoms count as bonded within 1.22 times the sum of their covalent radii plus 0.1 Å, and hollows of different stacking aren't told apart.", "search": "The learned potential PET-MAD began 18 scans and 40 guesses with the bonds half made, and refined the lowest, which it also tried at 24 other places. Another learned potential climbed from 32 copies of the lowest tops. DFT tried 4 of the lowest paths, and a lower one may exist. Moves between sites and conformers are taken to be faster than the step. One calculator jumped between all these structures, which is the likely cause of any warning on its trajectory's energy.", "known_errors": ["Against 15 barriers of small molecules on Ru, Rh, Ir and NiAl, derived from measurements (three are those of functionals that match molecular beams, one of them RPBE), the mean absolute error was 0.41 eV (46% of the mean size) in rev-vdW-DF2, 0.50 (55%) in r²SCAN+rVV10, 0.35 (39%) in optB88-vdW and 0.16 (18%) in RPBE. On average rev-vdW-DF2 put the 7 from the gas 0.56 eV (77%) too low, the 5 splittings on the surface 0.29 eV (31%) too low and the 3 recombinations 0.28 eV (22%) too high. In rev-vdW-DF2, 29 differences between them of over 0.2 eV (0.87 on average) were 58% off, and 86% had the right sign. So rev-vdW-DF2 missed our pass mark (0.2 eV and 25%, with differences under 50% off and 85% right in sign). RPBE met it. Trends between faces are barely tested. No measured case had a halogen, a precursor or a large ligand, or was on Mo or a silicide.", "A random 162 steps were searched again on PET-MAD alone, about three times as hard and from another seed. In rev-vdW-DF2 its top was over 0.1 eV lower (about 14% of a typical barrier) in 24, and that much higher in 11. Only 10 of the lower ones were converged saddles that lead to the products, and those were at most 0.5 eV lower.", "As a test of the program alone, VASP made r²SCAN+rVV10 single points on the same structures for 1099 steps of smaller fragments without spin. Its barriers differed from our DFT code's by a mean 0.004 eV (0.6% of their mean size), and by at most 0.03."], "outcome": "The top is a saddle that was converged on DFT's forces, with a negative curvature along its mode. DFT relaxations from its two sides gave the structures before and after it. Those could stop at 0.05 eV/Å, so either may be a shelf and no true minimum.", "top_above_the_reactants_eV": {"rev-vdW-DF2": 0.3, "r²SCAN+rVV10": 0.32, "optB88-vdW": 0.28, "RPBE": 0.26, "range": "0.06 eV, 21% of their mean size (0.04 eV without RPBE)"}, "top_above_the_free_molecule_eV": {"rev-vdW-DF2": -1.61, "r²SCAN+rVV10": -1.89, "optB88-vdW": -1.54, "RPBE": -0.38, "range": "1.51 eV, 111% of their mean size (0.35 eV without RPBE)", "signs": "agree"}, "reaction_energy_eV": {"rev-vdW-DF2": -0.73, "r²SCAN+rVV10": -0.84, "optB88-vdW": -0.77, "RPBE": -0.71, "range": "0.13 eV, 17% of their mean size (0.11 eV without RPBE)", "signs": "agree"}, "rates": {"about": "By transition-state theory, at kT/h over the highest in free energy of the top and the two sides, with no tunnelling, diffusion or count of equivalent paths. Where two fragments meet, a constant is per site, and is to be multiplied by both coverages. The adsorbate's atoms vibrate harmonically on a rigid slab, with imaginary modes and those under 50 cm⁻¹ raised to that, which understates the entropy of what is loosely bound.", "°C": [200, 300, 400], "forward": {"rev-vdW-DF2_zero_point_change_to_the_top_eV": -0.09, "rev-vdW-DF2_prefactor_over_the_top_at_300_°C_per_s": "1.2e+13", "log10_rate_constant_per_s": {"rev-vdW-DF2": [10.8, 11.2, 11.6], "r²SCAN+rVV10": [10.6, 11.1, 11.4], "optB88-vdW": [11.0, 11.5, 11.8], "RPBE": [11.2, 11.6, 11.9], "range": [0.6, 0.5, 0.5], "range_without_RPBE": [0.4, 0.4, 0.4]}}, "backward": {"rev-vdW-DF2_zero_point_change_to_the_top_eV": 0.01, "rev-vdW-DF2_prefactor_over_the_top_at_300_°C_per_s": "8.3e+12", "log10_rate_constant_per_s": {"rev-vdW-DF2": [1.7, 3.7, 5.1], "r²SCAN+rVV10": [0.4, 2.6, 4.2], "optB88-vdW": [1.6, 3.6, 5.0], "RPBE": [2.5, 4.3, 5.6], "range": [2.1, 1.7, 1.4], "range_without_RPBE": [1.3, 1.1, 0.9]}}, "from_the_gas": {"about": "Of an ideal gas that is trapped at every collision, and then either leaves or takes this step, on 15 sites a nm².", "collisions_per_site_and_s_at_10_Pa": [8900.0, 8100.0, 7500.0], "log10_chance_per_collision": {"rev-vdW-DF2": [0.0, 0.0, 0.0], "r²SCAN+rVV10": [0.0, 0.0, 0.0], "optB88-vdW": [0.0, 0.0, 0.0], "RPBE": [-0.1, -0.3, -0.7], "range": [0.1, 0.3, 0.7], "range_without_RPBE": [0.0, 0.0, 0.0]}}}, "in_rev-vdW-DF2": {"apart": {"cyclo[CH2CH2CH2CH2CHCH]*": "C to 2 Mo (×2); H to 1 Mo (×2); C to 1 Mo", "cyclo[CH2CH2CH2CHCHCH]*": "C to 1 Mo; C to 2 Mo (×2)", "H*": "H to 2 Mo"}, "along_the_path": {"before": {"eV_against_the_top_on_the_structures_mesh": -0.08, "parting_C14–H16_Å": 1.22, "bonded": "C to 1 Mo (×2); C to 2 Mo; H to 1 Mo"}, "top": {"eV_against_the_top_on_the_structures_mesh": 0.0, "parting_C14–H16_Å": 1.53, "bonded": "C to 1 Mo (×2); C to 2 Mo; H to 2 Mo"}, "after": {"eV_against_the_top_on_the_structures_mesh": -0.57, "parting_C14–H16_Å": 2.56, "bonded": "C to 1 Mo (×2); C to 2 Mo; H to 3 Mo"}}, "at_the_top": {"bonds_to_the_slab_Å": {"C1–Mo(s)": [2.21], "C3–Mo(s)": [2.33, 2.38], "C14–Mo(s)": [2.5], "H16–Mo(s)": [1.91, 2.02]}, "own_bonds_Å": {"C1–C3": 1.46, "C3–C5": 1.53, "C5–C8": 1.53, "C8–C11": 1.53, "C1–C14": 1.43, "C11–C14": 1.52}, "bader_charge_e": -0.66, "bader_charges_e": {"C1": -0.18, "C3": -0.33, "C5": 0.04, "C8": 0.04, "C11": 0.06, "C14": -0.09}, "work_function_eV": {"clean": 4.45, "with_it": 3.82}, "d_band_centre_of_the_bonded_atoms_when_clean_eV": -0.15, "largest_move_of_a_slab_atom_Å": 0.21, "wavenumbers_cm-1": "735i 45 71 101 150 205 257 323 358 451 506 548 643 706 802 825 848 888 898 969 991 1025 1041 1060 1079 1089 1136 1175 1232 1258 1290 1300 1329 1342 1352 1393 1413 1426 1433 2744 2854 2879 2907 2927 2965 2973 2996 3059", "structure_Å": "C1 0.00 0.00 2.11; H2 0.69 0.83 1.94; C3 0.44 -1.39 2.01; H4 1.56 -1.44 1.95; C5 -0.16 -2.38 3.01; H6 0.34 -2.22 3.99; H7 0.05 -3.42 2.71; C8 -1.67 -2.18 3.16; H9 -2.06 -2.84 3.95; H10 -2.16 -2.48 2.22; C11 -2.03 -0.72 3.46; H12 -1.70 -0.45 4.47; H13 -3.13 -0.59 3.43; C14 -1.36 0.25 2.49; H15 -1.62 1.30 2.64; H16 -2.32 -0.05 1.34; Mo(s) -0.91 -0.63 0.20; Mo(s) 1.02 -2.52 0.05; Mo(s) -3.02 1.27 -0.02"}}, "notes": ["No barrier was sought between the gas and its adsorbed state."], "run_times": ["a search for a fragment's poses with the learned potential PET-MAD (82 atoms): 622 s on 16 vCPUs (Intel Xeon).", "a search for a step's saddles with the learned potential PET-MAD (82 atoms): 313 s on 16 vCPUs (AMD EPYC).", "rev-vdW-DF2 search for a saddle and its ends in our DFT code, with the learned potential PET-MAD choosing the steps, 2 runs (82 atoms): 799 to 827 s each on 16 vCPUs (AMD EPYC, Intel Xeon).", "rev-vdW-DF2 relaxation of a slab in our DFT code (66 atoms): 29 s on 16 vCPUs (AMD EPYC).", "rev-vdW-DF2 single point on a slab in our DFT code, with a search for lower electronic states, 3 runs (66 to 82 atoms): 16 to 311 s each on 16 vCPUs (AMD EPYC).", "r²SCAN+rVV10 single point on a slab in our DFT code, with a search for lower electronic states, 2 runs (66 to 82 atoms): 117 to 195 s each on 16 vCPUs (AMD EPYC).", "optB88-vdW single point on a slab in our DFT code, with a search for lower electronic states, 2 runs (66 to 82 atoms): 36 to 184 s each on 16 vCPUs (AMD EPYC, Intel Xeon).", "RPBE single point on a slab in our DFT code, with a search for lower electronic states, 2 runs (66 to 82 atoms): 34 to 52 s each on 16 vCPUs (AMD EPYC).", "searches for saddles and their ends with a learned potential, and not DFT (82 atoms): 23 s on one shared H100.", "rev-vdW-DF2 force constants of an adsorbate by finite differences in our DFT code, 3 runs (82 atoms): 411 to 1,342 s each on 16 vCPUs (AMD EPYC, Intel Xeon)."]}